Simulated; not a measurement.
{"step": "TiBr4* + AlI3* → AlBrI3* + TiBr3*", "face": "Al₃Ti(110)", "about": "Part of a network of reactions for the thermal atomic layer deposition of Al3Ti on itself. The slab was cut from the crystal at rev-vdW-DF2's lattice (a = 3.833, c = 8.610 Å), and is 8.1 Å thick, with its lowest 57% of atoms held and Al outermost. In rev-vdW-DF2 it had the lowest surface energy of 23 endings of 9 low-index faces that aren't polar, each in its smallest cell, at chemical potentials midway between those of the film's equilibria with its two neighbouring solids. In rev-vdW-DF2's tests of this slab with Cl, CO and an adatom, a finer k-mesh than the energies' moved an energy of adsorption by up to 0.03 eV (1.9%), a wider cell (where the site was the same) by 0.007 eV (0.5%), and more held layers by 0.07 eV (4.5%), where the percentages are of those energies' mean size.", "method": "Plane-wave PAW DFT in our DFT code. rev-vdW-DF2 made the structures and vibrations, from starts that learned potentials proposed, and r²SCAN+rVV10, optB88-vdW and RPBE are single points on those structures. optB88-vdW is close kin to rev-vdW-DF2, so their agreement shows little, and RPBE has no dispersion, so it binds large fragments too weakly. A star marks what is adsorbed. Each fragment is alone in its cell on a clean face, where a film that grows is crowded and rough. Energies are electronic, with no zero-point energy unless they say so. The slab is Al66Ti18, with its lowest 48 atoms held, in a cell of 1.40 nm² by 25 Å, with a dipole correction. Its k-mesh is 2×2 shifted for structures and 3×3 shifted for energies, which are extrapolated from a Gaussian smearing of 0.2 eV. Each energy had a search for lower electronic states. rev-vdW-DF2's also tested for a magnet, and the other methods have spin only where it found one. Reactants and products are each at their lowest found, and apart, from runs that aren't among those timed here. For a metal complex that any cycle doses, a whole silane, H2, O2, O3 and N2O, that is only among the forms in which it lands from the gas.", "search": "The learned potential PET-MAD began 36 scans and 80 guesses with the bonds half made, and refined the lowest, which it also tried at 24 other places.", "known_errors": ["Against 9 binding energies of H, O and small molecules on Ru, Rh and Ir, derived from measurements, the mean absolute error was 0.33 eV (29% of the mean size) in rev-vdW-DF2, 0.49 (43%) in r²SCAN+rVV10, 0.33 (29%) in optB88-vdW and 0.29 (25%) in RPBE. In rev-vdW-DF2, all of them were too strong. RPBE's error is mostly that of NH₃ and two alkanes, which it binds too weakly or not at all. In rev-vdW-DF2, 7 differences between them of over 0.2 eV (0.61 on average) were 25% off, and 100% had the right sign. So rev-vdW-DF2 missed our pass mark (0.2 eV and 25%, with differences under 50% off and 85% right in sign). Trends between faces are barely tested. No measured case had a halogen, a precursor or a large ligand, or was on Mo or a compound.", "In all 26 whole reactions that were checked against tabulated enthalpies (of metal halides, carbonyls and RuO₄), all four methods put the way from the gaseous precursor to the film too far uphill, by a mean 1.6 to 1.9 eV a molecule (47% to 57% of the mean size). Their spread doesn't show this error, and how it's shared among the steps is unknown.", "A random 162 steps were searched again on PET-MAD alone, about three times as hard and from another seed. In rev-vdW-DF2 its top was over 0.1 eV lower (about 14% of a typical barrier) in 24, and that much higher in 11. Only 10 of the lower ones were converged saddles that lead to the products, and those were at most 0.5 eV lower.", "As a test of the program alone, VASP made r²SCAN+rVV10 single points on the same structures for 1099 steps of smaller fragments without spin. Its barriers differed from our DFT code's by a mean 0.004 eV (0.6% of their mean size), and by at most 0.03."], "outcome": "Its barrier is unknown, which doesn't show that the step is slow. DFT converged no saddle on the lowest proposed path, and gave no sound estimate of its top.", "reaction_energy_eV": {"rev-vdW-DF2": 1.12, "r²SCAN+rVV10": 1.09, "optB88-vdW": 0.96, "RPBE": 0.75, "range": "0.37 eV, 38% of their mean size (0.16 eV without RPBE)", "signs": "agree"}, "doubts": ["Some of these results are doubtful; see the notes after them."], "notes_on_the_results": {"doubts": ["TiBr4* has a moment in r²SCAN+rVV10 that differs from rev-vdW-DF2's by over 2 μB, so that energy may include the slab's own magnetism.", "TiBr4* had the program's warning on its electronic state: unconfirmed state.", "TiBr3* has a moment in r²SCAN+rVV10 that differs from rev-vdW-DF2's by over 2 μB, so that energy may include the slab's own magnetism.", "TiBr3* had the program's warning on its electronic state: unconfirmed state."]}, "run_times": ["a search for a fragment's poses with the learned potential PET-MAD (89 atoms): 945 s on 16 vCPUs (Intel Xeon).", "a search for a step's saddles with the learned potential PET-MAD (93 atoms): 3,737 s on 16 vCPUs (AMD EPYC).", "rev-vdW-DF2 search for a saddle and its ends in our DFT code, with the learned potential PET-MAD choosing the steps (93 atoms): 2,462 s on 16 vCPUs (AMD EPYC).", "rev-vdW-DF2 relaxation of a slab in our DFT code (84 atoms): 22 s on 16 vCPUs (AMD EPYC).", "rev-vdW-DF2 single point on a slab in our DFT code, with a search for lower electronic states, 2 runs (84 atoms): 16 to 228 s each on 16 vCPUs (AMD EPYC).", "r²SCAN+rVV10 single point on a slab in our DFT code, with a search for lower electronic states (84 atoms): 87 s on 16 vCPUs (AMD EPYC).", "optB88-vdW single point on a slab in our DFT code, with a search for lower electronic states (84 atoms): 23 s on 16 vCPUs (AMD EPYC).", "RPBE single point on a slab in our DFT code, with a search for lower electronic states (84 atoms): 21 s on 16 vCPUs (AMD EPYC).", "rev-vdW-DF2 relaxation of a held top in our DFT code, with the learned potential PET-MAD choosing the steps (93 atoms): 672 s on 16 vCPUs (Intel Xeon)."]}